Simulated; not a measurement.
{"formula": "BaYbCdP2", "space_group": "Cmc2_1", "property": "Bader charges", "method": {"name": "r²SCAN+rVV10, with Bader's analysis of the density", "program": "our DFT code", "known_error": "In our tests on over 100 crystals, our DFT code's and VASP's mean charges of an element differed by 0.01 e in the median, and by about 0.3 e at most, in perchlorates, where our DFT code's match a calculation with all the electrons."}, "notes": ["Sites are numbered by element in the order of the structure's list, and are given only where an element's atoms differ by 0.05 e or more.", "A Bader charge is not an oxidation state: in a salt it's usually smaller, and in an alloy it also counts how the atoms share the space.", "Our own script averages the atoms' charges, and gives any maximum of the density on a bond between two like atoms of a non-metal or metalloid to those atoms.", "Electrons between the atoms, as in an electride, count as an atom's unless the density has a maximum there.", "The values leave out spin–orbit coupling.", "The remaining notes are on the crystal's structure and ground state.", "r²SCAN binds trivalent Yb too weakly, by about 0.6 eV for each Yb atom beyond its usual error, and divalent YbCl₂ by 0.4, in our tests against measurement."], "caution": "The crystal's structure or ground state is in some doubt; see the notes after the results.", "structure": {"cell": {"a": 4.27, "b": 17.498, "c": 6.848}, "sites": [["Ba", "4a", 0, 0.1972, 0], ["Yb", "4a", 0, 0.0275, 0.3056], ["Cd", "4a", 0, 0.4033, 0.1368], ["P", "4a", 0, 0.1652, 0.5171], ["P", "4a", 0, 0.4482, 0.5151]], "relaxed_in": "r²SCAN+rVV10", "starting_structure": "a calculated one from the Open Quantum Materials Database"}, "values": {"mean_charges_e": {"Ba": 1.31, "Yb": 1.41, "Cd": 0.31, "P": -1.52}, "charges_of_unlike_sites_e": {"P1": -1.45, "P2": -1.59}, "mean_basin_volumes_Å3": {"Ba": 28.2, "Yb": 16.6, "Cd": 20.7, "P": 31.2}}, "ground_state": {"method": "r²SCAN+rVV10", "program": "our DFT code", "energy_above_hull_meV_per_atom": 0, "magnetic_order": "none"}, "notes_on_the_results": {"notes": ["The remaining notes are on the crystal's structure and ground state.", "r²SCAN puts ytterbium's filled 4f states too high, which often closes a gap. In that functional the crystal's electrons nearly fill whole bands, so the real one may well be a semiconductor.", "Spin–orbit coupling takes the ground state's density of states at the Fermi level from 0.20 to 2.28 per eV per atom. So large a change may come from a sharp peak, and is then unreliable."]}, "run_times": {"this_property": ["Our DFT code, r²SCAN+rVV10 single point with Bader charges (10 atoms, 360 k-points): 19 s on 16 vCPUs (AMD EPYC)."]}}